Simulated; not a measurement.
{"formula": "CaIrGaAl3", "space_group": "Pmma", "property": "plasma frequency and Fermi velocity", "method": {"name": "r²SCAN", "program": "The DFT code and BoltzTraP2 26.3.1", "known_error": "In our tests on 28 metals, its plasma frequencies missed the measured ones by 13% in the median and were mostly too high, most of all in the magnets Fe and FeSn, at 1.7 and 2.6 times the measured."}, "notes": ["BoltzTraP2 interpolated the bands from 2810 irreducible k-points. The sums over the Fermi surface are at 300 K, without spin–orbit coupling. The plasma frequency is Drude's, unscreened. All electrons are taken to have one mean free path λ, which isn't calculated. Correlations that make electrons heavier are left out."], "structure": {"cell": {"a": 7.809, "b": 4.068, "c": 6.961}, "sites": [["Ca", "2e", 0.25, 0, 0.383], ["Ir", "2e", 0.25, 0, 0.8058], ["Ga", "2f", 0.25, 0.5, 0.0633], ["Al", "2a", 0, 0, 0], ["Al", "4j", 0.0696, 0.5, 0.6988]], "relaxed_in": "r²SCAN", "starting_structure": "a calculated one from the Open Quantum Materials Database"}, "values": {"plasma_frequency_eV": 3.99, "rms_fermi_velocity_1e5_m_per_s": 6.6, "resistivity_times_mean_free_path_1e-16_ohm_m2": 21.7, "lowest_plasma_frequency_eV": 3.15, "highest_plasma_frequency_eV": 4.72, "resistivity_times_mean_free_path_along_best_axis_1e-16_ohm_m2": 16.4, "resistivity_times_mean_free_path_along_worst_axis_1e-16_ohm_m2": 32.3}, "ground_state": {"method": "r²SCAN", "program": "dft", "energy_above_hull_meV_per_atom": 95, "magnetic_order": "none"}, "notes_on_the_results": {"notes": ["The plasma frequency is 4.72 eV along b, 3.95 along a and 3.15 along c, with a root mean square of 3.99. On their own k-mesh, these sums have 0.26 states per eV and atom at the Fermi level.", "The resistivity times λ is 16.4 × 10⁻¹⁶ Ω m² along b, 21.4 along a and 32.3 along c, with a harmonic mean of 21.7."]}, "run_times": {"this_property": ["r²SCAN single point with band energies, 10 runs (12 atoms, 224 k-points): from 11 s (bands at 320 k-points) to 58 s (bands at 1,405 k-points) on 16 vCPUs (Intel Xeon), summing to 4.0 min.", "BoltzTraP2, band interpolation and Boltzmann transport, 5 runs (12 atoms, 4 bands): from 5 s (69 irreducible k-points) to 61 s (2,810 irreducible k-points) on 4 vCPUs (AMD EPYC), summing to 89 s.", "Together these used 70 vCPU-minutes."]}}